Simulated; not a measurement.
{"series": "Monolayers with OH on the site of an atom", "what_changes": "the host", "about": "These values are gathered from the members' own records, and the series may have further members that aren't given here. A pair of members is compared in the methods that have both. The methods disagree on it if two put it in opposite orders, each by more than any stated margin, and it's otherwise too close to tell if one is within that margin. Signs are counted likewise. A percentage is null where the mean size is within the margin. Agreement between methods doesn't show that they're right.", "quantities": [{"quantity": "the neutral defect's formation energy, with every element from its own phase, in eV", "methods_and_checks": ["Plane-wave DFT, of single defects or pairs in free-standing monolayers, in cells of 72 to 252 sites at Γ, with no spin–orbit coupling. Each charge's lowest shape and spin was searched for, and charged cells are corrected to a lone defect. HSE06, r²SCAN+rVV10 and rev-vdW-DF2 are relaxed on their own lattices. The screened hybrid, whose exact exchange follows the sheet's screening, is a single point on HSE06's structure. X_Y is X on a site of Y, v a vacancy, ad an adatom and i an interstitial. The levels missed their lab check, by about 15% of the gap against 12 that were measured on substrates, and ordered those no better than chance. HSE06's type of doping was right in 24 of 26 cases. No formation energy was checked against a measurement."], "members": [{"member": "OH_P in phosphorene", "HSE06": -1.41, "r²SCAN+rVV10": -1.58, "rev-vdW-DF2": -1.6}, {"member": "OH_As in arsenene", "note": "The defect overlaps its images, so this value depends on the cell's size. In r²SCAN+rVV10 it moves by +0.14 eV from Γ to the zone's boundary. The defect bends or strains the whole cell, so its energies depend on the cell's size, and a substrate would change them.", "HSE06": -0.57, "r²SCAN+rVV10": -0.81, "rev-vdW-DF2": -0.92}, {"member": "OH_Sb in antimonene", "note": "The defect overlaps its images, so this value depends on the cell's size. In r²SCAN+rVV10 it moves by +0.20 eV from Γ to the zone's boundary.", "HSE06": -0.82, "r²SCAN+rVV10": -1.11, "rev-vdW-DF2": -1.23}], "agreement": {"margin": 0.1, "all methods": {"on_each_member's_sign": {"agree": 3, "disagree": 0}, "on_each_pair's_order": {"agree": 3, "disagree": 0}}, "r²SCAN+rVV10 against HSE06": {"on_each_member's_sign": {"agree": 3, "disagree": 0}, "on_each_pair's_order": {"agree": 3, "disagree": 0}, "mean_difference": -0.233, "mean_absolute_difference_as_percent_of_the_mean_size": 25.0, "mean_absolute_difference_in_changes_between_members_as_percent_of_their_mean_size": 14.3}, "rev-vdW-DF2 against HSE06": {"on_each_member's_sign": {"agree": 3, "disagree": 0}, "on_each_pair's_order": {"agree": 3, "disagree": 0}, "mean_difference": -0.317, "mean_absolute_difference_as_percent_of_the_mean_size": 33.9, "mean_absolute_difference_in_changes_between_members_as_percent_of_their_mean_size": 26.2}}}, {"quantity": "the (+1/0) level, in eV above the middle of each method's own gap", "methods_and_checks": ["Plane-wave DFT, of single defects or pairs in free-standing monolayers, in cells of 72 to 252 sites at Γ, with no spin–orbit coupling. Each charge's lowest shape and spin was searched for, and charged cells are corrected to a lone defect. HSE06, r²SCAN+rVV10 and rev-vdW-DF2 are relaxed on their own lattices. The screened hybrid, whose exact exchange follows the sheet's screening, is a single point on HSE06's structure. X_Y is X on a site of Y, v a vacancy, ad an adatom and i an interstitial. The levels missed their lab check, by about 15% of the gap against 12 that were measured on substrates, and ordered those no better than chance. HSE06's type of doping was right in 24 of 26 cases. No formation energy was checked against a measurement."], "members": [{"member": "OH_P in phosphorene", "note": "No such level was found in or near the gap."}, {"member": "OH_As in arsenene", "note": "HSE06's gap is 2.27 eV. In HSE06 at the charge 0 the group has parted, so this level includes breaking its bond.", "HSE06": -1.32, "screened hybrid": -1.37, "r²SCAN+rVV10": -1.34, "rev-vdW-DF2": -1.2}, {"member": "OH_Sb in antimonene", "note": "HSE06's gap is 1.80 eV.", "HSE06": -1.01, "screened hybrid": -1.01, "r²SCAN+rVV10": -1.03, "rev-vdW-DF2": -0.94}], "agreement": {"margin": 0.1, "all methods": {"on_each_member's_sign": {"agree": 2, "disagree": 0}, "on_each_pair's_order": {"agree": 1, "disagree": 0}}, "screened hybrid against HSE06": {"on_each_member's_sign": {"agree": 2, "disagree": 0}, "on_each_pair's_order": {"agree": 1, "disagree": 0}, "mean_difference": -0.025, "mean_absolute_difference_as_percent_of_the_mean_size": 2.1, "mean_absolute_difference_in_changes_between_members_as_percent_of_their_mean_size": 16.1}, "r²SCAN+rVV10 against HSE06": {"on_each_member's_sign": {"agree": 2, "disagree": 0}, "on_each_pair's_order": {"agree": 1, "disagree": 0}, "mean_difference": -0.02, "mean_absolute_difference_as_percent_of_the_mean_size": 1.7, "mean_absolute_difference_in_changes_between_members_as_percent_of_their_mean_size": 0.0}, "rev-vdW-DF2 against HSE06": {"on_each_member's_sign": {"agree": 2, "disagree": 0}, "on_each_pair's_order": {"agree": 1, "disagree": 0}, "mean_difference": 0.095, "mean_absolute_difference_as_percent_of_the_mean_size": 8.2, "mean_absolute_difference_in_changes_between_members_as_percent_of_their_mean_size": 16.1}}}, {"quantity": "the (0/-1) level, in eV above the middle of each method's own gap", "methods_and_checks": ["Plane-wave DFT, of single defects or pairs in free-standing monolayers, in cells of 72 to 252 sites at Γ, with no spin–orbit coupling. Each charge's lowest shape and spin was searched for, and charged cells are corrected to a lone defect. HSE06, r²SCAN+rVV10 and rev-vdW-DF2 are relaxed on their own lattices. The screened hybrid, whose exact exchange follows the sheet's screening, is a single point on HSE06's structure. X_Y is X on a site of Y, v a vacancy, ad an adatom and i an interstitial. The levels missed their lab check, by about 15% of the gap against 12 that were measured on substrates, and ordered those no better than chance. HSE06's type of doping was right in 24 of 26 cases. No formation energy was checked against a measurement."], "members": [{"member": "OH_P in phosphorene", "note": "HSE06's gap is 1.60 eV. In HSE06 at the charge 0 the group has parted, so this level includes breaking its bond. At the charge -1 the carrier is lower when spread over the cell in HSE06 and r²SCAN+rVV10, where a higher state that holds it is counted.", "HSE06": 1.35, "screened hybrid": 1.27, "r²SCAN+rVV10": 1.23, "rev-vdW-DF2": 1.25}, {"member": "OH_As in arsenene", "note": "HSE06's gap is 2.27 eV. In HSE06 at the charge 0 the group has parted, so this level includes breaking its bond.", "HSE06": 0.73, "screened hybrid": 0.71, "r²SCAN+rVV10": 0.68, "rev-vdW-DF2": 0.67}, {"member": "OH_Sb in antimonene", "note": "HSE06's gap is 1.80 eV.", "HSE06": 0.55, "screened hybrid": 0.5, "r²SCAN+rVV10": 0.52, "rev-vdW-DF2": 0.58}], "agreement": {"margin": 0.1, "all methods": {"on_each_member's_sign": {"agree": 3, "disagree": 0}, "on_each_pair's_order": {"agree": 2, "disagree": 0, "too_close_to_tell": 1}}, "screened hybrid against HSE06": {"on_each_member's_sign": {"agree": 3, "disagree": 0}, "on_each_pair's_order": {"agree": 3, "disagree": 0}, "mean_difference": -0.05, "mean_absolute_difference_as_percent_of_the_mean_size": 5.7, "mean_absolute_difference_in_changes_between_members_as_percent_of_their_mean_size": 7.5}, "r²SCAN+rVV10 against HSE06": {"on_each_member's_sign": {"agree": 3, "disagree": 0}, "on_each_pair's_order": {"agree": 3, "disagree": 0}, "mean_difference": -0.0667, "mean_absolute_difference_as_percent_of_the_mean_size": 7.6, "mean_absolute_difference_in_changes_between_members_as_percent_of_their_mean_size": 11.3}, "rev-vdW-DF2 against HSE06": {"on_each_member's_sign": {"agree": 3, "disagree": 0}, "on_each_pair's_order": {"agree": 2, "disagree": 0, "too_close_to_tell": 1}, "mean_difference": -0.0433, "mean_absolute_difference_as_percent_of_the_mean_size": 7.2, "mean_absolute_difference_in_changes_between_members_as_percent_of_their_mean_size": 16.3}}}]}